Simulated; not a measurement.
{"material": "amorphous SiO₂/largely crystalline HfO₂ with an oxide layer of 50% Ba and 50% Li", "family": "dipole layers between amorphous silica and largely crystalline hafnia", "design": {"dopant": "Li", "codopant": "Ba", "share": 50}, "added_cations_1e14_per_cm2": {"Ba": 3.63, "Li": 3.63}, "method": "Learned potentials made this structure. NEP89 quenched the two films, and PET-MAD relaxed them, and then, with every mass set to 25 u, melted the middle of the stack at 5000 K, held it at 3200 K for 4.5 ps, cooled it to 1400 K in 9 ps and then to 100 K, and relaxed it. r²SCAN at 500 eV (PAW, Γ point, dipole correction) then relaxed it for up to 12 steps, towards 0.12 eV/Å. Atoms tagged 0 stayed where the potentials put them, and those tagged 2 moved as one body. The undoped stacks' and crystalline oxides' values were calculated beforehand in the DFT code, with the same PAW files. A threshold shift is the vacuum step of a blank, which is the same stack with a layer of HfO₂, less this stack's.", "check_against_measurements": "This method missed its check: for six elements, differences between mean shifts were 0.32 V off, where 0.25 was allowed and predicting no change gives 0.44. That supports a large change's direction, and not its size. The other quantities are unchecked. No measured shift was compared for Ba. No measured shift was compared for Li.", "limits": "There is no silicon channel, gate metal or fixed charge, and the layer was put at the interface by hand. The potentials have no explicit long-range electrostatics. PET-MAD's energies favour large dipoles more than r²SCAN's do, so it probably exaggerates differences between layers. The slab's free faces can set its gap. The melt's height is fixed by an assumed volume for each oxide, which the added thickness mostly repeats.", "note": "This is one small glass. Its step scatters from glass to glass by 0.6 to 1.2 V, depending on the layer, so only the mean of many is a prediction. A state's shares are as the DFT code divides it among the atoms, and another division would give other shares.", "zero_of_the_shifts": "The blank only adds HfO₂ to HfO₂, which should shift nothing, yet its vacuum step lies 0.26 ± 0.05 V from that of the stack with no layer, for an unknown cause. So the zero of these shifts is unsure by about that much, and those from the blank were mostly more negative than the measured ones.", "threshold_shift_of_all_cells_V": {"mean": -1.158, "standard_error": 0.077, "cells": 126, "mean_from_the_stack_with_no_layer": -0.893}, "r2SCAN": {"vacuum_step_hafnia_less_silica_eV": 0.524, "slab_gap_eV": 3.364, "highest_filled_state_shares": {"O": 0.95, "Si": 0.0, "Hf": 0.05, "Ba": 0.0, "Li": 0.0}, "lowest_empty_state_shares": {"O": 0.66, "Si": 0.26, "Hf": 0.0, "Ba": 0.06, "Li": 0.01}, "threshold_shift_V": -2.226, "largest_force_left_eV_per_angstrom": 0.11, "dopants": {"Ba": {"effective_coordination_number": 5.02, "oxygen_bond_angstrom": 2.656, "share_of_its_oxygens_on_Si": 0.62, "share_of_its_oxygens_on_Hf": 0.44}, "Li": {"effective_coordination_number": 3.28, "oxygen_bond_angstrom": 1.941, "share_of_its_oxygens_on_Si": 0.57, "share_of_its_oxygens_on_Hf": 0.57}}, "Si_O_Si_bridges": 43, "oxygens_on_one_Si": 10, "O_O_bonds": 0}, "structure_from_the_learned_potentials": {"cell_angstrom": [10.5, 10.5, 28.0], "elements": "O O O O O Si Si Si Si O Si Si O O O O O O O O Si Si O O Si Si O O O O Si O O Si Si O O Si O O Si Si Si Si O Si O O O O O O Si Si O O O Si O O O O O Si O O O O O Si O O Hf O Hf Hf Hf Hf O O O O O O O O O O O Hf O O O O O O O O O O O O O O Hf Hf Hf O O O O O Hf Hf Hf O O O O O Hf Hf Hf Hf Hf Hf O Hf O Hf Hf O O O O O Hf Hf O O Hf O O O Ba O Li Li O Li Li O O Ba Ba O O Ba", "tags": "01101001111001001110010101100011110000111111101110000111000000000011100122111121112121122122212112121221121221212121121212212222112211112122211211111111111111", "positions_angstrom": [[1.5, 6.109, 8.341], [2.257, 5.056, 11.539], [6.954, 9.604, 13.151], [9.453, 1.032, 5.014], [1.087, 10.158, 11.056], [4.208, 8.184, 6.019], [9.647, 2.476, 5.809], [8.724, 7.244, 10.816], [2.068, 8.996, 10.442], [3.555, 9.665, 10.308], [7.39, 4.562, 9.479], [3.072, 6.487, 8.208], [7.533, 4.379, 7.71], [8.188, 0.938, 11.648], [8.498, 3.562, 5.395], [2.8, 2.696, 7.333], [1.88, 1.466, 9.447], [8.806, 3.331, 12.689], [3.271, 5.355, 14.742], [9.347, 2.106, 7.372], [7.524, 4.675, 6.124], [8.843, 2.433, 11.386], [7.769, 8.031, 7.453], [4.793, 4.019, 12.917], [6.704, 9.218, 7.482], [0.461, 7.348, 8.58], [9.174, 6.736, 12.254], [3.265, 4.152, 5.249], [8.193, 6.123, 5.739], [9.105, 8.671, 5.213], [3.981, 3.886, 14.417], [5.908, 0.096, 10.831], [9.63, 0.492, 9.409], [7.277, 10.03, 11.656], [9.963, 10.041, 5.525], [0.976, 9.902, 5.006], [5.645, 8.907, 6.298], [2.952, 1.328, 8.198], [5.057, 7.036, 15.738], [0.052, 7.006, 15.358], [3.5, 6.836, 15.42], [3.061, 6.368, 11.194], [0.489, 0.897, 10.185], [5.61, 5.198, 12.075], [10.025, 7.373, 9.859], [2.338, 2.895, 5.776], [4.495, 6.452, 12.014], [3.639, 6.588, 9.694], [7.947, 6.013, 9.956], [3.351, 7.867, 7.372], [0.69, 3.065, 5.644], [9.98, 10.101, 7.148], [4.397, 5.188, 5.887], [4.944, 10.14, 9.613], [5.789, 9.05, 8.811], [6.784, 5.736, 12.954], [5.934, 4.643, 5.684], [2.359, 10.478, 5.621], [3.961, 5.355, 7.455], [3.424, 9.337, 5.199], [2.252, 0.192, 7.253], [2.692, 1.472, 5.026], [4.458, 0.77, 8.461], [8.807, 7.499, 6.346], [10.143, 7.243, 7.209], [4.354, 6.725, 5.272], [1.465, 8.595, 8.998], [8.223, 3.257, 10.068], [5.989, 4.55, 10.527], [9.003, 0.622, 7.929], [7.481, 0.161, 7.499], [2.243, 7.779, 11.505], [3.967, 5.018, 22.565], [5.117, 3.267, 22.99], [8.373, 8.57, 18.901], [5.579, 3.045, 17.489], [0.122, 6.492, 17.447], [0.414, 10.497, 17.63], [10.367, 3.276, 22.994], [2.477, 7.113, 16.681], [4.012, 6.509, 18.775], [4.504, 1.3, 17.922], [2.675, 3.274, 22.941], [9.209, 3.286, 18.967], [5.438, 5.018, 21.176], [10.491, 3.072, 15.395], [1.458, 6.828, 19.214], [5.436, 8.52, 21.174], [10.364, 10.275, 22.989], [1.269, 8.612, 15.472], [7.922, 10.274, 22.94], [7.964, 8.523, 20.982], [5.438, 1.521, 21.171], [6.715, 3.184, 19.318], [2.672, 10.271, 22.937], [9.473, 10.294, 19.108], [9.283, 5.007, 17.097], [2.716, 1.526, 20.982], [0.303, 10.315, 15.338], [2.714, 8.525, 20.977], [7.335, 8.248, 17.211], [5.114, 10.27, 22.986], [5.112, 6.768, 22.989], [3.932, 3.594, 18.589], [5.696, 7.093, 17.747], [1.302, 10.276, 21.464], [2.867, 1.734, 18.853], [7.965, 5.022, 20.984], [10.363, 6.772, 22.99], [4.969, 3.414, 15.568], [7.92, 6.776, 22.94], [2.756, 2.897, 14.049], [6.556, 3.27, 21.464], [8.128, 1.466, 18.835], [1.306, 3.276, 21.466], [1.392, 4.861, 17.324], [9.275, 6.69, 18.971], [7.967, 1.526, 20.983], [6.946, 10.251, 19.33], [7.924, 3.274, 22.941], [2.649, 5.055, 18.905], [3.965, 8.519, 22.562], [9.215, 8.523, 22.568], [8.016, 4.98, 18.81], [6.552, 6.77, 21.465], [9.218, 5.022, 22.568], [2.671, 6.775, 22.933], [3.97, 1.52, 22.565], [1.488, 3.286, 19.384], [0.057, 3.272, 17.373], [6.553, 10.271, 21.464], [0.186, 8.525, 21.178], [1.6, 1.755, 17.29], [1.806, 10.321, 19.284], [2.205, 9.524, 16.993], [6.834, 6.841, 19.407], [9.219, 1.525, 22.569], [2.85, 8.411, 18.628], [0.188, 1.529, 21.178], [2.716, 5.02, 20.98], [1.301, 6.774, 21.461], [10.321, 8.538, 17.42], [7.009, 1.687, 17.127], [0.186, 5.024, 21.176], [8.531, 1.477, 14.871], [2.928, 7.976, 14.355], [5.671, 10.374, 17.933], [1.544, 1.899, 15.295], [9.527, 1.431, 17.262], [8.32, 5.077, 12.364], [4.3, 8.127, 13.043], [4.673, 8.826, 18.154], [7.948, 8.728, 10.841], [3.063, 2.672, 11.577], [0.572, 4.92, 13.798], [6.436, 5.064, 17.497], [10.492, 2.123, 11.116], [7.757, 7.509, 14.58]]}, "structure_after_r2SCAN": {"cell_angstrom": [10.5, 10.5, 28.0], "elements": "O O O O O Si Si Si Si O Si Si O O O O O O O O Si Si O O Si Si O O O O Si O O Si Si O O Si O O Si Si Si Si O Si O O O O O O Si Si O O O Si O O O O O Si O O O O O Si O O Hf O Hf Hf Hf Hf O O O O O O O O O O O Hf O O O O O O O O O O O O O O Hf Hf Hf O O O O O Hf Hf Hf O O O O O Hf Hf Hf Hf Hf Hf O Hf O Hf Hf O O O O O Hf Hf O O Hf O O O Ba O Li Li O Li Li O O Ba Ba O O Ba", "tags": "01101001111001001110010101100011110000111111101110000111000000000011100122111121112121122122212112121221121221212121121212212222112211112122211211111111111111", "positions_angstrom": [[1.5, 6.109, 8.341], [2.505, 5.084, 11.448], [6.83, 9.506, 13.05], [9.453, 1.032, 5.014], [1.079, 10.161, 11.043], [4.208, 8.184, 6.019], [9.647, 2.476, 5.809], [8.804, 7.228, 10.801], [2.057, 9.006, 10.417], [3.547, 9.67, 10.284], [7.448, 4.568, 9.435], [3.072, 6.487, 8.208], [7.533, 4.379, 7.71], [8.192, 0.888, 11.625], [8.498, 3.562, 5.395], [2.8, 2.696, 7.333], [1.894, 1.48, 9.452], [8.713, 3.332, 12.598], [3.546, 5.678, 14.496], [9.347, 2.106, 7.372], [7.524, 4.675, 6.124], [8.802, 2.408, 11.326], [7.769, 8.031, 7.453], [5.034, 4.224, 12.755], [6.704, 9.218, 7.482], [0.49, 7.388, 8.562], [9.418, 6.719, 12.181], [3.265, 4.152, 5.249], [8.193, 6.123, 5.739], [9.105, 8.671, 5.213], [4.227, 4.187, 14.246], [5.935, 0.11, 10.763], [9.648, 0.493, 9.394], [7.268, 9.994, 11.608], [9.963, 10.041, 5.525], [0.976, 9.902, 5.006], [5.645, 8.907, 6.298], [2.952, 1.328, 8.198], [5.392, 7.361, 15.403], [0.439, 7.406, 15.02], [3.816, 7.18, 15.126], [3.195, 6.474, 11.159], [0.498, 0.919, 10.192], [5.752, 5.42, 11.889], [10.045, 7.523, 9.812], [2.338, 2.895, 5.776], [4.643, 6.665, 11.901], [3.713, 6.684, 9.639], [8.144, 5.955, 9.91], [3.351, 7.867, 7.372], [0.69, 3.065, 5.644], [9.98, 10.101, 7.148], [4.397, 5.188, 5.887], [4.934, 10.124, 9.596], [5.779, 9.031, 8.795], [6.977, 6.024, 12.642], [5.934, 4.643, 5.684], [2.359, 10.478, 5.621], [3.961, 5.355, 7.455], [3.424, 9.337, 5.199], [2.252, 0.192, 7.253], [2.692, 1.472, 5.026], [4.458, 0.77, 8.461], [8.807, 7.499, 6.346], [10.143, 7.243, 7.209], [4.354, 6.725, 5.272], [1.505, 8.631, 8.938], [8.172, 3.184, 9.988], [6.029, 4.69, 10.359], [9.003, 0.622, 7.929], [7.481, 0.161, 7.499], [2.183, 7.751, 11.422], [4.387, 5.443, 22.243], [5.537, 3.692, 22.667], [8.746, 8.98, 18.584], [5.985, 3.44, 17.231], [0.539, 6.914, 17.114], [0.846, 10.879, 17.383], [10.787, 3.702, 22.671], [2.823, 7.491, 16.394], [4.407, 6.912, 18.444], [4.926, 1.704, 17.664], [3.095, 3.7, 22.618], [9.611, 3.716, 18.624], [5.858, 5.444, 20.854], [10.782, 3.397, 15.097], [1.857, 7.243, 18.887], [5.857, 8.945, 20.851], [10.784, 10.701, 22.666], [1.654, 9.039, 15.15], [8.342, 10.7, 22.617], [8.384, 8.949, 20.66], [5.858, 1.947, 20.848], [7.133, 3.616, 18.999], [3.092, 10.697, 22.614], [9.892, 10.658, 18.834], [9.68, 5.445, 16.744], [3.136, 1.952, 20.659], [0.78, 10.774, 14.946], [3.135, 8.951, 20.654], [7.716, 8.643, 16.871], [5.534, 10.696, 22.664], [5.532, 7.194, 22.666], [4.326, 4.014, 18.275], [6.07, 7.482, 17.427], [1.723, 10.702, 21.141], [3.272, 2.163, 18.542], [8.386, 5.448, 20.662], [10.783, 7.198, 22.667], [5.268, 3.79, 15.364], [8.34, 7.202, 22.617], [3.03, 3.16, 13.909], [6.976, 3.696, 21.142], [8.541, 1.864, 18.538], [1.726, 3.702, 21.143], [1.775, 5.248, 16.986], [9.686, 7.125, 18.632], [8.387, 1.951, 20.66], [7.351, 10.662, 18.991], [8.344, 3.699, 22.618], [3.029, 5.464, 18.586], [4.385, 8.945, 22.24], [9.635, 8.949, 22.245], [8.433, 5.412, 18.478], [6.972, 7.196, 21.142], [9.638, 5.448, 22.246], [3.091, 7.201, 22.61], [4.39, 1.946, 22.242], [1.886, 3.71, 19.059], [0.449, 3.663, 17.056], [6.974, 10.697, 21.141], [0.607, 8.951, 20.855], [1.998, 2.148, 16.98], [2.23, 10.741, 18.979], [2.601, 9.908, 16.693], [7.23, 7.266, 19.066], [9.639, 1.951, 22.246], [3.275, 8.818, 18.334], [0.608, 1.954, 20.855], [3.136, 5.446, 20.657], [1.721, 7.2, 21.138], [10.716, 8.967, 17.013], [7.419, 2.086, 16.83], [0.606, 5.45, 20.853], [8.899, 1.671, 14.695], [3.311, 8.328, 14.057], [6.073, 10.774, 17.598], [1.777, 2.121, 15.004], [9.949, 1.793, 17.01], [8.463, 5.102, 12.359], [5.168, 8.396, 13.187], [5.076, 9.228, 17.806], [7.963, 8.682, 10.833], [3.362, 2.721, 11.522], [0.873, 5.256, 13.596], [6.867, 5.485, 17.148], [10.457, 2.141, 11.09], [8.149, 7.559, 14.49]]}, "run_times": ["melt and quench of 2 cells with the learned potential PET-MAD, 64 runs (158 atoms): 1,966 to 4,964 s each on 4 vCPUs (AMD EPYC, Intel Xeon).", "r²SCAN relaxation, 126 runs (158 atoms): 101 to 1,729 s each on 16 vCPUs (AMD EPYC, Intel Xeon).", "HSE06 single point, 4 runs (158 atoms): 410 to 620 s each on 16 vCPUs (AMD EPYC)."]}